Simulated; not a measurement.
{"formula": "BaSn2S5", "space_group": "Pccn", "property": "the gap in a hybrid that is tuned to an exact condition in this crystal", "method": {"name": "an optimally tuned hybrid, starting from the crystal as relaxed in r²SCAN+rVV10", "program": "Our DFT code; Quantum ESPRESSO 7.5 and the patched development version 8.0dev_s227 for the tuning; Wannier90 4.0.3", "run_in": "an optimally tuned hybrid with spin–orbit coupling", "in_general": "It is a PBE-based variant of Wing et al.'s hybrid (arXiv:2012.03278). Exact exchange has a share 1/ε∞ at long range. At short range it is tuned until removing an electron from a valence Wannier function costs its level's depth. Elements beyond Ni bring spin–orbit coupling. On 16 simple solids' measured cells, ours missed measured gaps by 0.13 eV on average, 0.4 at worst, allowing for omitted zero-point motion. Quantum ESPRESSO gives the energies, Wannier90 the function, pydefect the images' term and our DFT code the bands. Our own scripts find the share and the function's level and spread, and take spin–orbit coupling and off-mesh edges from a simpler hybrid.", "caveats": ["With r²SCAN's permittivity in place of a hybrid's, this version's gaps lay 0.1 eV under the published method's on average in 16 solids, and 0.3 eV under at most."]}, "notes": ["The crystal as relaxed in r²SCAN+rVV10 was calculated, with no atom moved, in a hybrid based on PBE whose share of exact exchange changes smoothly with the distance between electrons, from one value to another, and is half-way at 1.3 Å. That distance, set by a range parameter of 0.2 per bohr, is held fixed. Quantum ESPRESSO and Wannier90 tuned the share, and our DFT code gave the bands."], "structure": {"cell": {"a": 6.673, "b": 10.693, "c": 11.352}, "sites": [["Ba", "4c", 0.25, 0.25, 0.1979], ["Sn", "8e", 0.2463, 0.5597, 0.4716], ["S", "4d", 0.25, 0.75, 0.3438], ["S", "8e", 0.0499, 0.5287, 0.6505], ["S", "8e", 0.0708, 0.1357, 0.4364]], "relaxed_in": "r²SCAN+rVV10", "starting_structure": "a measured one from the Crystallography Open Database"}, "values": {"band_gap_by_the_optimally_tuned_hybrid_in_eV": 2.86, "excess_of_the_least_direct_gap_over_the_band_gap_by_the_optimally_tuned_hybrid_in_eV": 0.07, "tuned_share_of_exact_exchange_at_short_range_in_%": 26.5, "spread_of_the_Wannier_function_that_it's_tuned_on_in_Å²": 2.36}, "notes_on_the_results": {"notes": ["At long range the share is 16.1%, the inverse of the electronic permittivity, which by perturbation theory in r²SCAN is 6.21, the mean of the principal values 5.57, 6.41 and 6.64.", "The share at short range was tuned on a Wannier function of the topmost isolated valence bands (13 per formula unit). Of the functions nearest to S, which make up 100% of the levels near the valence top, it had the highest mean level in a first trial. Its centre is at S, and its spread is 2.36 Å².", "In exact theory, taking an electron out of the highest filled level costs just that level's depth. A solid's bands are too spread out to show whether a hybrid obeys this, so it is asked of the function. In a cell of 64 atoms, with 0.28 eV added for the hole's periodic images, taking the electron out cost 0.01 eV more than the depth at a share of 26%, and 0.07 eV less than the depth at a share of 30%. A straight line through those gives the tuned share, 26.5%. An error of a tenth in the images' term would move that by 1.3 points.", "Band gap in the tuned hybrid, with spin–orbit coupling: 2.86 eV, indirect, from a point near k = (0, 0, 0.39) to Γ. At their nearest, the two edges' k-points lie 0.22 Å⁻¹ apart. The least direct gap is 2.92 eV, at Γ. Without the coupling the band gap is the same. The change that the coupling makes was found on a coarser k-mesh. Here k is in the reciprocal axes of the conventional cell."]}, "run_times": {"this_calculation": ["Our DFT code, r²SCAN DFPT permittivity and Born charges with their ground state (32 atoms, 24 k-points, further k-points of its own for the field's response): 65 s on 16 vCPUs (AMD EPYC).", "pydefect, image-charge correction: 2 s on 4 vCPUs (AMD EPYC).", "Our DFT code, PBE-based global hybrid single point with band energies, 2 runs (32 atoms): 2.9 min (8 k-points, bands at 6 k-points) and 8.9 min (12 k-points, bands at 8 k-points) on 32 vCPUs (AMD EPYC).", "Our DFT code, range-separated hybrid single point, 2 runs (32 atoms): 60 s (8 k-points) and 98 s (12 k-points) on 32 vCPUs (AMD EPYC).", "Our DFT code, r²SCAN+SOC single point with band energies (32 atoms, 12 k-points, with a search for the band edges over many further k-points): 57 s on 16 vCPUs (Intel Xeon).", "Our DFT code, PBE-based global hybrid+SOC single point with band energies (32 atoms, 8 k-points, bands at 1 k-point): 8.0 min on 32 vCPUs (AMD EPYC)."]}}